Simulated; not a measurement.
{"formula": "C12H12ClCuN4O4S4", "space_group": "P-1", "property": "Bader charges", "method": {"name": "r²SCAN+rVV10, with Bader's analysis of the density", "program": "our DFT code", "known_error": "In our tests on over 100 crystals, our DFT code's and VASP's mean charges of an element differed by 0.01 e in the median, and by about 0.3 e at most, in perchlorates, where our DFT code's match a calculation with all the electrons."}, "notes": ["Sites are numbered by element in the order of the structure's list, and are given only where an element's atoms differ by 0.05 e or more.", "A Bader charge is not an oxidation state: in a salt it's usually smaller, and in an alloy it also counts how the atoms share the space.", "Our own script averages the atoms' charges, and gives any maximum of the density on a bond between two like atoms of a non-metal or metalloid to those atoms.", "The remaining notes are on the crystal's structure and ground state.", "r²SCAN+rVV10 puts Cu's and Ag's filled d levels too high, so such a compound's gap is typically 0.6 to 1.1 eV too narrow, and can close."], "values": {"mean_charges_e": {"Cu": 0.95, "C": 0.26, "O": -1.05, "N": -1.34, "H": 0.09, "S": 0.28, "Cl": 3.29}, "charges_of_unlike_sites_e": {"C1": 0.97, "C2": -0.16, "C3": 0.97, "C4": 0.97, "C5": 0.3, "C6": -0.39, "C7": -0.17, "C8": -0.15, "C9": 0.3, "C10": -0.38, "C11": -0.16, "C12": 0.97, "H1": 0.12, "H2": 0.1, "H3": 0.08, "H4": 0.09, "H5": 0.1, "H6": 0.1, "H7": 0.13, "H8": 0.09, "H9": 0.09, "H10": 0.08, "H11": 0.08, "H12": 0.08, "S1": 0.22, "S2": 0.22, "S3": 0.34, "S4": 0.33}, "mean_basin_volumes_Å3": {"Cu": 12.8, "C": 9.7, "O": 16.9, "N": 19.0, "H": 5.9, "S": 23.3, "Cl": 5.3}}, "structure": {"cell": {"a": 7.433, "b": 7.532, "c": 16.018, "alpha": 95.82, "beta": 90.6, "gamma": 91.38}, "sites": [["Cu", "2i", 0.2087, 0.2487, 0.2531], ["C", "2i", 0.1255, 0.7582, 0.8626], ["C", "2i", 0.1741, 0.7594, 0.1509], ["C", "2i", 0.186, 0.9259, 0.3561], ["C", "2i", 0.2141, 0.6111, 0.3621], ["C", "2i", 0.2083, 0.7836, 0.4053], ["C", "2i", 0.215, 0.8098, 0.4931], ["C", "2i", 0.2622, 0.7035, 0.6538], ["C", "2i", 0.3164, 0.1773, 0.4945], ["C", "2i", 0.2952, 0.7763, 0.9031], ["C", "2i", 0.3111, 0.788, 0.9905], ["C", "2i", 0.3282, 0.3233, 0.0169], ["C", "2i", 0.4442, 0.7857, 0.8502], ["O", "2i", 0.1665, 0.2958, 0.6863], ["O", "2i", 0.2257, 0.0977, 0.7888], ["O", "2i", 0.3016, 0.4054, 0.816], ["O", "2i", 0.4668, 0.2221, 0.7162], ["N", "2i", -0.0108, 0.7437, 0.8264], ["N", "2i", 0.1679, 0.045, 0.3165], ["N", "2i", 0.2189, 0.4705, 0.3254], ["N", "2i", 0.4322, 0.2084, 0.1931], ["H", "2i", 0.0493, 0.7779, 0.1853], ["H", "2i", 0.1673, 0.7996, 0.6814], ["H", "2i", 0.2146, 0.6209, 0.1483], ["H", "2i", 0.2109, 0.2397, 0.4612], ["H", "2i", 0.2399, 0.3804, 0.9724], ["H", "2i", 0.278, 0.8488, 0.1807], ["H", "2i", 0.2562, 0.5837, 0.6864], ["H", "2i", 0.3787, 0.2739, 0.5421], ["H", "2i", 0.2533, 0.2284, 0.0507], ["H", "2i", 0.3899, 0.4292, 0.0599], ["H", "2i", 0.3983, 0.7611, 0.6564], ["H", "2i", 0.4179, 0.1226, 0.4513], ["S", "2i", 0.1156, 0.8172, 0.0478], ["S", "2i", 0.199, 0.6231, 0.5475], ["S", "2i", 0.2292, 1.0078, 0.5559], ["S", "2i", 0.5034, 0.7824, 0.0497], ["Cl", "2i", 0.2914, 0.2546, 0.7519]], "relaxed_in": "r²SCAN+rVV10", "starting_structure": "a measured one from the Crystallography Open Database"}, "ground_state": {"method": "r²SCAN+rVV10", "program": "our DFT code", "energy_above_hull_meV_per_atom": 544, "magnetic_order": "none"}, "notes_on_the_results": {"notes": ["The remaining notes are on the crystal's structure and ground state.", "Its volume ends 7% smaller than in the measured structure from which it began. The calculation leaves out thermal and zero-point expansion."]}, "run_times": {"this_property": ["Our DFT code, r²SCAN+rVV10 single point with Bader charges (76 atoms, 50 k-points): 68 s on 16 vCPUs (AMD EPYC)."]}}